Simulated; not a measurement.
{"formula": "Ca2CuF8", "space_group": "C2/m", "property": "band gap", "method": {"name": "HSE06, without phonons or spin–orbit coupling", "program": "dft", "known_error": "In our tests on 44 magnetic insulators of 3d metals, HSE06 missed the measured gap, mostly an edge of absorption, by 0.7 eV on average, and was usually too wide."}, "notes": ["Whether the gap is direct is judged in the zone of the magnetic cell, which is twice as large as the crystal's primitive cell and folds its bands.", "HSE06 can hold up moments and open a false gap in a compound of more than divalent copper that is really a metal.", "The remaining notes are on the crystal's structure and ground state.", "r²SCAN can choose the wrong magnetic order, or give one to a crystal that really has none."], "structure": {"cell": {"a": 9.458, "b": 7.185, "c": 4.435, "beta": 110.17}, "sites": [["Ca", "4i", 0.3409, 0, 0.6407], ["Cu", "2a", 0, 0, 0], ["F", "4i", 0.1124, 0, 0.7626], ["F", "4i", 0.4082, 0, 0.1903], ["F", "8j", 0.1301, 0.177, 0.2621]], "relaxed_in": "r²SCAN", "starting_structure": "a calculated one from the Alexandria database"}, "values": {"band_gap_eV": 1.52, "gap_type": "indirect, but nearly direct", "least_direct_gap_eV": 1.54, "sizes_of_the_largest_moments_within_atomic_spheres_μB": {"Cu": 0.61, "F": 0.12}}, "ground_state": {"method": "r²SCAN", "program": "dft", "energy_above_hull_meV_per_atom": 40, "band_gap_eV": 0.36, "magnetic_order": "antiferromagnetic"}, "run_times": {"this_property": ["HSE06 single point with band energies (22 atoms, 30 k-points, bands at 8 k-points, spin-polarised): 72 s on 16 vCPUs (AMD EPYC)."]}}